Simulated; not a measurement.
{"formula": "Y6CSe2S3", "space_group": "C2/m", "property": "band gap", "method": {"name": "HSE06, without phonons or spin–orbit coupling", "program": "dft", "known_error": "In our tests HSE06 closed several narrow gaps, of up to 0.3 eV, and an optical one of 0.75 eV. A zero can also be false where the real crystal has a lower symmetry."}, "notes": ["The calculation keeps the crystal's symmetry, so it could miss a gap that needs orbitals or charges to order, or atoms to pair."], "structure": {"cell": {"a": 17.248, "b": 3.871, "c": 7.938, "beta": 102.57}, "sites": [["Y", "4i", 0.1459, 0, 0.0643], ["Y", "4i", 0.1578, 0, 0.5954], ["Y", "4i", 0.4984, 0, 0.2124], ["C", "2a", 0, 0, 0], ["Se", "4i", 0.3305, 0, 0.663], ["S", "2c", 0, 0, 0.5], ["S", "4i", 0.3307, 0, 0.1621]], "relaxed_in": "r²SCAN", "starting_structure": "a calculated one from the Alexandria database"}, "values": {"band_gap_eV": 0.0}, "ground_state": {"method": "r²SCAN", "program": "dft", "energy_above_hull_meV_per_atom": 28, "band_gap_eV": 0.0, "magnetic_order": "none"}, "run_times": {"this_property": ["HSE06 single point with band energies (12 atoms, 80 k-points, bands at 11 k-points): 33 s on 16 vCPUs (AMD EPYC)."]}}